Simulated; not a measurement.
{"formula": "Ca2LaRuO6", "space_group": "P-1", "property": "Bader charges", "method": {"name": "r²SCAN, with Bader's analysis of the density", "program": "our DFT code", "known_error": "In our tests on over 100 crystals, our DFT code's and VASP's mean charges of an element differed by 0.01 e in the median, and by about 0.3 e at most, in perchlorates, where our DFT code's match a calculation with all the electrons."}, "notes": ["Sites are numbered by element in the order of the structure's list, and are given only where an element's atoms differ by 0.05 e or more.", "A Bader charge is not an oxidation state: in a salt it's usually smaller, and in an alloy it also counts how the atoms share the space.", "Our own script averages the atoms' charges, and gives any maximum of the density on a bond between two like atoms of a non-metal or metalloid to those atoms.", "The remaining notes are on the crystal's structure and ground state.", "r²SCAN can choose the wrong magnetic order, or give one to a crystal that really has none."], "caution": "The crystal's structure or ground state is in some doubt; see the notes after the results.", "values": {"mean_charges_e": {"Ca": 1.58, "La": 2.14, "Ru": 2.13, "O": -1.24}, "charges_of_unlike_sites_e": {"Ca1": 1.55, "Ca2": 1.55, "Ca3": 1.61}, "mean_basin_volumes_Å3": {"Ca": 11.7, "La": 17.9, "Ru": 9.7, "O": 13.6}}, "structure": {"cell": {"a": 5.601, "b": 5.851, "c": 8.095, "alpha": 89.43, "beta": 89.76, "gamma": 89.95}, "sites": [["Ca", "1a", 0, 0, 0], ["Ca", "1h", 0.5, 0.5, 0.5], ["Ca", "2i", 0.0166, 0.553, 0.2445], ["La", "2i", 0.4868, 0.0577, 0.2521], ["Ru", "1b", 0, 0, 0.5], ["Ru", "1e", 0.5, 0.5, 0], ["O", "2i", 0.0992, 0.0545, 0.7285], ["O", "2i", 0.176, 0.2754, 0.43], ["O", "2i", 0.2221, 0.3158, 0.058], ["O", "2i", 0.2912, 0.8243, 0.4598], ["O", "2i", 0.3269, 0.7815, 0.0579], ["O", "2i", 0.3863, 0.5389, 0.772]], "relaxed_in": "r²SCAN", "starting_structure": "a calculated one from the Alexandria database"}, "ground_state": {"method": "r²SCAN", "program": "our DFT code", "energy_above_hull_meV_per_atom": 0, "magnetic_order": "antiferromagnetic"}, "notes_on_the_results": {"notes": ["The remaining notes are on the crystal's structure and ground state.", "Without a U, the gap in r²SCAN of a compound with moments on an open d shell can be several times too narrow.", "The ground state leaves out spin–orbit coupling, which is strong on Ru, and can change or remove the moments, and with them the order and any gap."]}, "run_times": {"this_property": ["Our DFT code, r²SCAN single point with Bader charges (40 atoms, 90 k-points, spin-polarised): 2.0 min on 16 vCPUs (AMD EPYC)."]}}